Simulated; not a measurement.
{"formula": "Sc3HfIr12", "space_group": "P4/mmm", "property": "electric field gradients and quadrupole couplings", "method": {"name": "r²SCAN", "program": "dft", "known_error": "These runs use's own PAW data, which differ from the ground state's."}, "notes": ["The gradients are for atoms at rest. Vzz is the tensor's principal value of largest size. A coupling is the size of eQVzz/h, for the isotope's tabulated quadrupole moment Q (Stone, IAEA, INDC(NDS)-0833, 2021). A site's number counts its element's sites in the structure's order.", "Spin–orbit coupling is left out, which can move the gradients at and beside Hf and Ir. In our tests it moved some heavy elements' by next to nothing, and Bi's in Bi₂Se₃ by over half."], "caution": "Some of these results are doubtful; see the notes after them.", "structure": {"cell": {"a": 3.926, "c": 15.691}, "sites": [["Sc", "1a", 0, 0, 0], ["Sc", "2g", 0, 0, 0.2496], ["Hf", "1b", 0, 0, 0.5], ["Ir", "1c", 0.5, 0.5, 0], ["Ir", "1d", 0.5, 0.5, 0.5], ["Ir", "2h", 0.5, 0.5, 0.249], ["Ir", "4i", 0, 0.5, 0.1247], ["Ir", "4i", 0, 0.5, 0.3745]], "relaxed_in": "r²SCAN", "starting_structure": "a guess, made by putting other elements into another crystal's structure, and relaxing or resizing it with learned potentials"}, "values": {"sites": {"Sc1": {"Vzz_1e21_V_per_m2": 0.0}, "Sc2": {"Vzz_1e21_V_per_m2": 0.11, "asymmetry": 0.0, "isotope": "45Sc", "quadrupole_coupling_size_MHz": 0.6, "highest_NQR_line_MHz": 0.128}, "Hf": {"Vzz_1e21_V_per_m2": -0.88, "asymmetry": 0.0, "isotope": "177Hf", "quadrupole_coupling_size_MHz": 71.9, "highest_NQR_line_MHz": 15.4}, "Ir1": {"Vzz_1e21_V_per_m2": -7.91, "asymmetry": 0.0, "Vzz_axis": "along c", "isotope": "191Ir", "quadrupole_coupling_size_MHz": 156, "highest_NQR_line_MHz": 78.0}, "Ir2": {"Vzz_1e21_V_per_m2": -3.35, "asymmetry": 0.0, "Vzz_axis": "along c", "isotope": "191Ir", "quadrupole_coupling_size_MHz": 66.1, "highest_NQR_line_MHz": 33.0}, "Ir3": {"Vzz_1e21_V_per_m2": -6.8, "asymmetry": 0.0, "Vzz_axis": "along c", "isotope": "191Ir", "quadrupole_coupling_size_MHz": 134, "highest_NQR_line_MHz": 67.1}, "Ir4": {"Vzz_1e21_V_per_m2": -8.65, "asymmetry": 0.0, "Vzz_axis": "at right angles to c", "isotope": "191Ir", "quadrupole_coupling_size_MHz": 171, "highest_NQR_line_MHz": 85.3}, "Ir5": {"Vzz_1e21_V_per_m2": -4.89, "asymmetry": 0.07, "Vzz_axis": "at right angles to c", "isotope": "191Ir", "quadrupole_coupling_size_MHz": 96.5, "highest_NQR_line_MHz": 48.3}}}, "ground_state": {"method": "r²SCAN", "program": "dft", "energy_above_hull_meV_per_atom": 9, "magnetic_order": "none"}, "notes_on_the_results": {"notes": ["At Ir2, a coarser mesh of k-points changes the gradient by 8%.", "By Löwdin's projections in the DFT code, Ir1's d orbitals hold 7.97 electrons, and dxy + dx²−y² − (dxz + dyz)/2 − dz² is +0.15, with z along the axis of Vzz; Ir3's d orbitals hold 7.96 electrons, and dxy + dx²−y² − (dxz + dyz)/2 − dz² is +0.15, with z along the axis of Vzz; Ir4's d orbitals hold 7.97 electrons, and dxy + dx²−y² − (dxz + dyz)/2 − dz² is +0.15, with z along the axis of Vzz. These counts move charge from anions to cations, so they compare only between sites with like neighbours, and to about 0.03 electron. A positive imbalance makes Vzz more positive, but uneven p orbitals, which aren't counted, often outweigh it.", "At Sc1, Vzz is under 0.005 in size, and is counted as zero.", "The gradient at Ir1, Ir2, Ir3, Ir4 and Ir5 is less sure than the known error says.", "At Sc2 and Hf, a coarser mesh of k-points may change the gradient by up to a quarter, or by 0.04 × 10²¹ V/m² where it is small."]}, "run_times": {"this_property": ["r²SCAN single point with electric field gradients (16 atoms, 768 k-points): 2.4 min on 4 vCPUs (Intel Xeon).", "r²SCAN single point with electric field gradients on a coarser k-mesh as a check (16 atoms, 392 k-points): 1.7 min on 4 vCPUs (Intel Xeon).", "r²SCAN single point (16 atoms, 864 k-points): 21 s on 16 vCPUs (AMD EPYC).", "Together these used 22 vCPU-minutes."]}}